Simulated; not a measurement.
{"formula": "Ni2ZnGa", "space_group": "P4/mmm", "property": "electric field gradients and quadrupole couplings", "method": {"name": "r²SCAN", "program": "our DFT code", "known_error": "In our tests on 74 crystals, 83 quadrupole couplings of various elements lay typically 10% from the measured ones, and within 25% four times in five, though small ones can be far off."}, "notes": ["The gradients are for atoms at rest. Vzz is the tensor's principal value of largest size. A coupling is the size of eQVzz/h, for the isotope's tabulated quadrupole moment Q (Stone, IAEA, INDC(NDS)-0833, 2021).", "The gradient at Ni is less sure than the known error says. In our repeats of gradients over 0.3 × 10²¹ V/m² that passed our other checks, our DFT code's and VASP's sizes differed by over a quarter at 17 of 48 sites of Ni and 12 of 44 of Ir, against 4% of all others."], "caution": "Some of these results are doubtful; see the notes after them.", "values": {"sites": {"Ni": {"Vzz_1e21_V_per_m2": -1.57, "asymmetry": 0.52, "isotope": "61Ni", "quadrupole_coupling_size_MHz": 6.13, "highest_NQR_line_MHz": 3.2}, "Zn": {"Vzz_1e21_V_per_m2": -1.18, "asymmetry": 0.0, "isotope": "67Zn", "quadrupole_coupling_size_MHz": 3.49, "highest_NQR_line_MHz": 1.05}, "Ga": {"Vzz_1e21_V_per_m2": 1.08, "asymmetry": 0.0, "Vzz_axis": "along c", "isotope": "69Ga", "quadrupole_coupling_size_MHz": 4.48, "highest_NQR_line_MHz": 2.24}}}, "structure": {"cell": {"a": 4.01, "c": 2.921}, "sites": [["Ni", "2e", 0, 0.5, 0.5], ["Zn", "1a", 0, 0, 0], ["Ga", "1c", 0.5, 0.5, 0]], "relaxed_in": "r²SCAN", "starting_structure": "a calculated one from the Open Quantum Materials Database"}, "ground_state": {"method": "r²SCAN", "program": "our DFT code", "energy_above_hull_meV_per_atom": 11, "magnetic_order": "none"}, "notes_on_the_results": {"notes": ["By Löwdin's projections, Ga's p orbital along the axis of Vzz holds 0.83 electrons, and the two across it 1.01 each on average. These counts move charge from anions to cations, so they compare only between sites with like neighbours, and to about 0.03 electron. In our tests an imbalance of under 0.2 electron followed the gradient poorly.", "At Ni and Zn, a coarser mesh of k-points may change the gradient by up to a quarter, or by 0.04 × 10²¹ V/m² where it is small.", "The remaining notes are on the crystal's structure and ground state.", "The crystal's relaxation began in space group Cmmm with 4 atoms in the primitive cell, and ended within 0.03 Å of the higher symmetry of space group P4/mmm.", "Another structure of this formula, one from the Materials Project in space group Fm-3m, lies 8 meV per atom below the crystal."]}, "run_times": {"this_property": ["Our DFT code, r²SCAN single point with electric field gradients (4 atoms, 20,800 k-points): 20 s on 16 vCPUs (Intel Xeon).", "Our DFT code, r²SCAN single point with electric field gradients (4 atoms, 8,000 k-points): 31 s on 4 vCPUs (Intel Xeon).", "Our DFT code, r²SCAN single point (4 atoms, 4,608 k-points): 26 s on 4 vCPUs (Intel Xeon).", "Together these used 9.1 vCPU-minutes."]}}